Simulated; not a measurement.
{"formula": "UO2(H2PO2)2·H2O", "space_group": "P2_1/c", "property": "lattice thermal conductivity", "of": {"temperature_K": 600}, "method": {"name": "the phonons' Boltzmann equation with three-phonon, four-phonon and isotope scattering, and wave-like tunnelling between branches, on forces from r²SCAN+rVV10", "program": "The DFT code, phono3py 4.13 and FourPhonon 1.3, with our own scripts for the force constants", "known_error": "In our tests near 300 K, some in PBEsol, crystals that were too anharmonic for this method or had imaginary modes came out at 0.3 to 4 times the measured value."}, "notes": ["The crystal is taken as perfectly ordered, and any mixing of its elements on one kind of site, as in a solid solution, would usually lower the conductivity, and greatly if their masses differ widely.", "An element's sites are numbered in the order in which the structure lists them.", "Wavevectors q are in the reciprocal axes of the conventional cell.", "The vibrations are calculated without spin–orbit coupling, which can shift them with such heavy atoms.", "The remaining notes are on the crystal's structure and ground state.", "Where empty 5f levels set the gap, that in r²SCAN+rVV10 can be far narrower than a hybrid functional's, and we haven't tested it against measurement.", "With spin–orbit coupling a gap in r²SCAN+rVV10 is usually too narrow, so it needn't be nearer the real one than the gap without."], "caution": "Some of these results are doubtful; see the notes after them.", "values": {"conductivity_W_per_m_K": null}, "structure": {"cell": {"a": 7.597, "b": 9.193, "c": 12.92, "beta": 123.81}, "sites": [["U", "4e", 0.2234, 0.2269, 0.4344], ["H", "4e", 0.1368, -0.0053, 0.2344], ["H", "4e", 0.1966, 0.7341, 0.909], ["H", "4e", 0.1753, 0.1438, 0.1881], ["H", "4e", 0.2675, 0.6431, 0.0881], ["H", "4e", 0.2942, 0.5885, 0.31], ["H", "4e", 0.4826, 0.01, 0.7419], ["P", "4e", 0.1091, 0.6507, 0.96], ["P", "4e", 0.4626, 0.0072, 0.8436], ["O", "4e", 0.0195, 0.6869, 0.6842], ["O", "4e", 0.0587, 0.0015, 0.4044], ["O", "4e", 0.0826, 0.2321, 0.5603], ["O", "4e", 0.2042, 0.0899, 0.2615], ["O", "4e", 0.3345, 0.0539, 0.0436], ["O", "4e", 0.4076, 0.1596, 0.8613], ["O", "4e", 0.4631, 0.1446, 0.5554]], "relaxed_in": "r²SCAN+rVV10", "starting_structure": "a calculated one from the Materials Project"}, "ground_state": {"method": "r²SCAN+rVV10", "program": "dft", "energy_above_hull_meV_per_atom": 123, "magnetic_order": "none"}, "notes_on_the_results": {"notes": ["The conductivity isn't settled, since at 600 K the calculated widths of its phonons are on average 53.9% of their frequencies, counting none as over 100%, and we trust this perturbation theory only up to 8%. Without four-phonon scattering, whose calculated rates are unsure once they are so high, the mean width would be 8.5%. The fitted force constants give no imaginary phonon.", "The mesh of phonons is too coarse for it. Much of the heat would pass by tunnelling between modes, which this method overestimates in a crystal of weakly bound layers, chains or molecules. The solution itself came to 2.13 W/(m K), as a mean over directions. That and the figures below may be far off, and count as no values. In our tests, crystals that were too anharmonic mostly came out at 0.4 to 0.9 times their measured conductivities, but CuI at 4 times. The force constants were fitted to the forces in 70 randomly displaced supercells, with Born charges found by perturbation theory with r²SCAN.", "By direction, the solution came to 2.15 W/(m K) along a, 2.06 along b and 2.11 along c, and its principal values are 2.06, 2.10 and 2.22. The lowest lies along b. The lowest isn't settled, since much of it is tunnelling between modes, which this method overestimates across weakly bound layers or chains. The middle principal value, 2.10, may be too high, since 99% of it is tunnelling between modes, which this method overestimates across weakly bound chains or molecules.", "The heat capacity is 2.61 MJ/(m³ K). In displacements as large as classical thermal motion's, the cubic forces are 24% of the harmonic ones. The strongest bonds set that figure, which says little of a loosely held atom. Over all the modes, most of which carry little heat, the phonons' widths are on average 53.9% of their frequencies, and would be 8.5% without four-phonon scattering. Four-phonon collisions make 69% of the scattering of those that carry the heat.", "Half of the heat is carried by phonons below 28 cm⁻¹, and nine tenths below 894, in a spectrum that reaches 3565 and whose widest gap runs from 2522 to 3436. Half is carried by free paths of over 0.42 nm, in modes that hold 0.53% of the heat capacity. Half is carried by phonons that are faster than 1.4 km/s, and half by those that live longer than 0.30 ps. These medians follow whichever modes still carry the heat, so more scattering can raise them.", "By frequency, in steps of 200 cm⁻¹ from zero, the shares of the heat are 76, 12, 2, 0, 3 and 8%. By branch, counted from the lowest at each wavevector, the first 6 carry 19, 17, 17, 3, 3 and 1%, and the other 186 together 41%.", "These are the 8 modes with the largest shares of the heat on this mesh of 75 wavevectors, each with its number of equivalent wavevectors, its frequency, speed and lifetime, and their joint share: branch 3 at q = (1/5, 0, 0), ×2, 27 cm⁻¹, 2.3 km/s, 2.0 ps, 12.0%; branch 2 at q = (0, 1/5, 0), ×2, 16 cm⁻¹, 2.0 km/s, 1.9 ps, 5.4%; branch 1 at q = (1/5, 1/5, 0), ×4, 16 cm⁻¹, 0.98 km/s, 2.3 ps, 4.0%; branch 2 at q = (1/5, 0, 0), ×2, 23 cm⁻¹, 1.8 km/s, 0.95 ps, 3.5%; branch 1 at q = (1/5, 0, −1/3), ×2, 15 cm⁻¹, 1.5 km/s, 1.3 ps, 3.2%; branch 1 at q = (1/5, 2/5, 0), ×4, 26 cm⁻¹, 1.5 km/s, 0.92 ps, 2.8%; branch 1 at q = (1/5, 0, 0), ×2, 15 cm⁻¹, 1.3 km/s, 1.4 ps, 2.8%; branch 3 at q = (0, 1/5, 0), ×2, 24 cm⁻¹, 2.6 km/s, 0.55 ps, 2.7%. The modes nearest Γ also stand for the longer waves that the mesh misses, so their shares, and those of the lowest frequencies, depend on the mesh. The four-phonon rates are sampled at random, so the lifetime and share of a mode that is scattered mostly that way can be far off.", "It would be 7% higher without four-phonon scattering, the same with one isotope of each element, and the same by relaxation times, which treat every collision as resisting the flow. Tunnelling between modes gives 99% of it, or 2.1 W/(m K), which is left out of the shares of the heat above. In grains of 100 nm, whose walls scatter every phonon, it is 2.13 W/(m K), or 100% as much. That includes 2.1 W/(m K) of tunnelling, which was calculated again with the walls' scattering added to the modes' widths. Of the heat in those grains, tunnelling aside, half is carried below 28 cm⁻¹ and nine tenths below 900, and the lowest three branches carry 52%. Tunnelling isn't calculated again for the mean values without four-phonon scattering and with one isotope of each element, but is held at 2.1 W/(m K).", "By the fitted force constants, the lowest optical mode at Γ is 28 cm⁻¹, moving the atoms mostly along a, with 58% of its kinetic energy on U, 26% on O and 15% on P (11% on P1); and the lowest mode of the waves that double the cell, at q = (0, 0, 1/2), is 18 cm⁻¹, moving the atoms mostly along a, with 56% of its kinetic energy on U, 27% on O and 15% on P. Under 40 cm⁻¹ the fit can be off by tens of cm⁻¹, and can hide a weak instability. A mode can be low because its atoms are heavy, so these shares needn't show which atom is held most loosely.", "At 600 K its phonons are strongly damped. Heat then also shifts their frequencies, which is left out, and can change the value by a third or more. The widths and the four-phonon share may be too high, and the conductivity too low, since the crystal has stiff bonds, with phonons up to 3565 cm⁻¹, and where such bonds swing, as in a molecular ion, this method can overstate four-phonon scattering. Hydrogen's zero-point motion is large, and its effect on the force constants is left out. In our test, r²SCAN gave LiH 1.5 times its measured conductivity, and NaH 3 times a pressed pellet's.", "A separate calculation of its harmonic spectrum, by frozen waves, found no imaginary mode at its own wavevectors.", "The remaining notes are on the crystal's structure and ground state.", "The ground state's band edges weren't searched for again with spin–orbit coupling, so its gap with that may be too wide."]}, "run_times": {"this_property": ["Drawing of randomly displaced supercells: 12 s on 4 vCPUs (AMD EPYC).", "r²SCAN+rVV10 single point, 74 runs: from 14 s (192 atoms, 2 k-points) to 2.2 min (320 atoms, 4 k-points) on 16 vCPUs, summing to 54 min.", "r²SCAN DFPT permittivity and Born charges with their ground state (64 atoms, 24 k-points, 32-point k-mesh for the field's response in a reduced basis): 17 min on 16 vCPUs (Intel Xeon).", "phono3py and FourPhonon, phonon Boltzmann transport with three-phonon scattering and randomly sampled four-phonon processes, after a fit of force constants to given forces (64 atoms, 75 three-phonon q-points): 29 min on 32 vCPUs (AMD EPYC).", "Together these used 35 vCPU-hours."]}}